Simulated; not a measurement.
{"formula": "AmSiBO5", "space_group": "P3_1", "property": "magnetic ordering temperature, exchange couplings and magnons", "method": {"name": "r²SCAN fit to collinear orders' energies, with a classical Monte Carlo", "program": "The DFT code and UppASD 6.0.2", "known_error": "Our tests had too few crystals with such spins to give its error."}, "notes": ["The couplings are from the energies of collinear orders, with the relaxed crystal held. 19 runs were made, in cells of up to 48 atoms. The k-meshes have 36 to 81 points.", "The Curie–Weiss temperature is much rougher than an ordering temperature, and can have the wrong sign where couplings compete.", "With the same couplings, quantum spins S would have mean-field and Curie–Weiss temperatures (S + 1)/S times as large as these classical ones.", "The remaining notes are on the crystal's structure and ground state.", "Nearly all the compounds of Am from which the hull is built are copies of like elements' compounds, so a missing competing phase is likelier than usual.", "A partly filled 5f shell has several states in r²SCAN, and a calculation can end in one that is up to 0.1 eV per atom above the lowest, with another gap and another ranking of the magnetic orders. In our tests against measurement, r²SCAN bound trivalent americium too weakly, by about 0.8 eV for each Am atom, and tetravalent by 0.4. So it can make americium divalent where it really isn't.", "The ground state's moments on americium are the spins alone, without the orbital moments that spin–orbit coupling brings. In trivalent americium, the usual kind, the orbital moment cancels the spin, so americium may really have no moment.", "r²SCAN puts the filled 5f levels of americium too high and the empty ones too low, so the real gap may be much wider than r²SCAN's, as it was by 1.5 to 2 eV in our tests of three dioxides.", "With spin–orbit coupling a gap in r²SCAN is usually too narrow, so it needn't be nearer the real one than the gap without.", "r²SCAN can choose the wrong magnetic order, or give one to a crystal that really has none."], "values": {"curie_temperature_K": null}, "structure": {"cell": {"a": 6.776, "c": 6.696}, "sites": [["Am", "3a", 0.0022, 0.4084, 0], ["Si", "3a", 0.0011, 0.4198, 0.4962], ["B", "3a", 0.1161, 0.1026, 0.3537], ["O", "3a", 0.0581, 0.0039, 0.551], ["O", "3a", 0.1405, 0.3354, 0.3475], ["O", "3a", 0.1532, 0.6067, 0.6612], ["O", "3a", 0.3524, 0.1575, 0.3032], ["O", "3a", 0.524, 0.3838, 0.6701]], "relaxed_in": "r²SCAN", "starting_structure": "a guess, made by putting other elements into another crystal's structure, with its cell estimated from like compounds, by learned potentials and a fit to DFT's volumes"}, "ground_state": {"method": "r²SCAN", "program": "dft", "energy_above_hull_meV_per_atom": 0, "magnetic_order": "ferromagnetic"}, "notes_on_the_results": {"notes": ["Because of the f moments of Am, none of the figures below is given as a value.", "They are fitted to E = −Σ J e·e over pairs of unit vectors, so a positive J favours parallel spins. There are 12 couplings, out to 8.3 Å, which take in those of longer bonds. Of the couplings, 1 is too small to tell from none, and taken as none. The fit misses the energies by 0.00 meV per spin, where those energies span 5.2 meV per spin. The spins are Am 6.0 μB, by the orders' net moments. Spin–orbit coupling is left out, and the functional describes the f moments of Am badly, so what follows may be far from the truth.", "The chief couplings in meV, each with the first atom's number of such neighbours: Am–Am +1.08 (2 at 4.18 Å), +1.47 (2 at 4.22 Å), +0.03 (2 at 5.28 Å), +0.05 (2 at 5.70 Å), +0.06 (2 at 5.72 Å), +0.04 (2 at 6.54 Å), +0.02 (2 at 6.70 Å), +0.12 (2 at 6.78 Å), +0.10 (2 at 6.78 Å), +0.03 (2 at 6.78 Å), +0.02 (2 at 7.31 Å).", "All of one atom's couplings add up to: Am +6.01 meV.", "In the model this order is stable against every small turn, so no spiral, canting or other order lies lower.", "In a classical Monte Carlo (UppASD) it orders at 16 K, against 23 K in mean field. The Curie–Weiss temperature is +23 K for these classical spins.", "Magnons, by UppASD's linear spin-wave theory without anisotropy: their band is 3.5 meV wide, and the stiffness D of ħω = Dq² is 6.7 meV Å², the geometric mean of three principal values that run from 5.6 to 7.3. That is an exchange stiffness A of 0.18 pJ/m.", "The remaining notes are on the crystal's structure and ground state.", "One compound that might be among its lowest competing phases, Am₃Si₂O₇(BO₃) (structure by analogy, space group Pbca, with 128 atoms in its primitive cell), went uncalculated, so the energy above the hull may be too low."]}, "run_times": {"this_property": ["r²SCAN single point, 19 runs (spin-polarised): from 50 s (24 atoms, 81 k-points) to 5.2 min (48 atoms, 45 k-points) on 16 vCPUs, summing to 72 min.", "UppASD, classical Heisenberg Monte Carlo temperature scan with the model's ground state and spin waves (3 spins and 33 couplings per cell, supercells of some thousands of spins): 18 s on 16 vCPUs (Intel Xeon).", "Together these used 19 vCPU-hours."]}}